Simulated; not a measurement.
{"material": "amorphous Zr₀.₈Y₀.₂O₁.₉ on 4H-SiC", "family": "amorphous insulators on GaN and silicon carbide", "design": {"channel": "4H-SiC", "host": "Zr", "guest": "Y", "share": 0.2, "nitrogen": 0}, "what": "one cell of amorphous Zr₀.₈Y₀.₂O₁.₉", "formula": "Y6Zr24O57", "method": "Quenched from the melt with the learned potential PET-MAD, which also gave the vibrations, and relaxed with its cell in r²SCAN (our DFT code). The gap with vibrations is from one snapshot, so its difference from the gap at rest is noisy. A gap is at Γ. It passes over one filled level for every 20 anions, and up to as many empty ones that are spread over fewer than ten atoms. The optical permittivity is from r²SCAN in VASP.", "check_against_measurements": {"summary": "Barriers for holes were compared with 18 photoemission values from three groups, mostly of simple oxides on GaN. A change of insulator within one group's values was 0.63 eV off, against 1.03 eV for predicting no change, but among the metal oxides alone it was hardly better than predicting no change. Barriers for electrons failed the same check (1.6 eV off, no better than no change), and oxynitrides, the interface's own dipole and the other properties are unchecked.", "properties": {"barrier for holes": {"bar": "missed, with an error in a change of 0.63 eV, where 0.5 was allowed and predicting no change gives 1.03", "least_change_taken_as_resolved": "0.65 eV"}}, "failed": {"barrier for electrons": "an error in a change of 1.63 eV, against a bar of 0.50 and 1.60 for predicting no change"}}, "known_limit": "Against 12 measured cases on GaN and SiC, ten of this method's conduction edges were within about 0.8 eV, as often high as low. MgO's was about 3 eV too low, and that of an oxide of Al and Ti 1.5 eV too high. So a change in the barrier for electrons between insulators was no better than predicting none.", "caveats": ["By our own rule, a cell is partly crystallised if its cations' strongest Bragg peak is over half a perfect crystal's. Glassy ones have 0.15 to 0.4 of it, and some lie between.", "The hybrid's gaps of these glasses can miss those of real films by about 2 eV either way. Silica's is 9.9 eV against a measured 8.9 (Afanas'ev and Stesmans, 2000), and MgO's barriers on GaN are 2.3 eV for holes and 0.1 for electrons, against a measured 1.2 and 2.8 (Supardan and colleagues, 2019)."], "quench_ps": 14.4, "partly_crystallised": false, "density_g_cm3": 5.414, "optical_permittivity_zz": 4.501, "gap_ev": {"r2scan": 4.149, "hse06": 5.237, "dielectric_dependent_pbe0": 5.738, "dielectric_dependent_pbe0_with_vibrations": 5.527}, "cations": {"Y": {"anions_around": 7.667, "median_bond_angstrom": 2.366}, "Zr": {"anions_around": 6.708, "median_bond_angstrom": 2.14}}, "largest_force_left_ev_angstrom": 0.03, "structure_from_learned_potential": {"lattice_angstrom": [[10.414, 0.0, 0.0], [0.0, 10.414, 0.0], [0.0, 0.0, 10.414]], "sites_fractional": [["O", 0.6274, 0.3409, 0.8622], ["Y", 0.3908, 0.7671, 0.877], ["O", 0.7222, 0.9786, 0.7925], ["O", 0.3947, 0.6205, 0.0239], ["Zr", 0.7235, 0.7479, 0.1234], ["O", 0.9685, 0.1484, 0.4869], ["O", 0.7652, 0.8421, 0.5871], ["O", 0.2813, 0.5769, 0.5432], ["Zr", 0.7129, 0.7591, 0.7555], ["O", 0.5695, 0.5963, 0.449], ["Zr", 0.9475, 0.5953, 0.2783], ["Zr", 0.2778, 0.0664, 0.9354], ["O", 0.8974, 0.1697, 0.7389], ["O", 0.6856, 0.1385, 0.9877], ["Zr", 0.8737, 0.2855, 0.3658], ["Zr", 0.8565, 0.0578, 0.9126], ["O", 0.3884, 0.8156, 0.4486], ["Y", 0.079, 0.5033, 0.582], ["O", 0.5896, 0.8643, 0.246], ["O", 0.3118, 0.1412, 0.3315], ["O", 0.2017, 0.0083, 0.762], ["O", 0.9329, 0.485, 0.7339], ["Y", 0.3057, 0.353, 0.7914], ["O", 0.7652, 0.2149, 0.2176], ["O", 0.1194, 0.7075, 0.9485], ["Zr", 0.6164, 0.4807, 0.2993], ["Zr", 0.0875, 0.1442, 0.6677], ["O", 0.7424, 0.0275, 0.4037], ["O", 0.1543, 0.2116, 0.8702], ["O", 0.2027, 0.1257, 0.107], ["O", 0.139, 0.4673, 0.8946], ["Zr", 0.2256, 0.566, 0.0869], ["Zr", 0.0934, 0.8608, 0.1118], ["O", 0.1667, 0.3156, 0.6296], ["Zr", 0.1195, 0.0823, 0.3344], ["O", 0.0389, 0.2437, 0.2526], ["O", 0.5168, 0.779, 0.6702], ["Zr", 0.9675, 0.5666, 0.9184], ["O", 0.0568, 0.6672, 0.4403], ["O", 0.2727, 0.8876, 0.017], ["O", 0.7992, 0.4447, 0.2365], ["O", 0.2668, 0.3784, 0.0816], ["O", 0.9964, 0.972, 0.233], ["Zr", 0.5652, 0.5299, 0.9548], ["O", 0.4991, 0.3316, 0.3493], ["O", 0.0246, 0.9577, 0.9435], ["O", 0.3115, 0.565, 0.2685], ["O", 0.1177, 0.6916, 0.2083], ["Zr", 0.6967, 0.0369, 0.208], ["O", 0.7831, 0.6971, 0.3133], ["Zr", 0.3527, 0.9554, 0.6247], ["Zr", 0.2411, 0.6969, 0.3796], ["O", 0.51, 0.0798, 0.1803], ["O", 0.6196, 0.729, 0.9344], ["O", 0.227, 0.8991, 0.2766], ["O", 0.6598, 0.1706, 0.6506], ["O", 0.7173, 0.3371, 0.4792], ["O", 0.9674, 0.4436, 0.4173], ["Y", 0.6271, 0.801, 0.4419], ["Zr", 0.405, 0.9715, 0.3098], ["O", 0.7825, 0.9322, 0.0701], ["O", 0.4128, 0.2091, 0.936], ["Zr", 0.8104, 0.0338, 0.5926], ["Zr", 0.0938, 0.2896, 0.0553], ["Y", 0.7514, 0.3859, 0.6941], ["Zr", 0.5204, 0.2325, 0.5191], ["O", 0.4057, 0.1563, 0.6759], ["Zr", 0.4614, 0.5853, 0.6142], ["O", 0.9148, 0.2349, 0.9893], ["O", 0.4219, 0.5459, 0.8067], ["O", 0.1971, 0.0292, 0.524], ["Zr", 0.5639, 0.1325, 0.8248], ["O", 0.7778, 0.5027, 0.9671], ["Zr", 0.0786, 0.8405, 0.7885], ["O", 0.5987, 0.6054, 0.1517], ["O", 0.9051, 0.7335, 0.8092], ["O", 0.6645, 0.5779, 0.7144], ["O", 0.4784, 0.3875, 0.6227], ["Y", 0.4022, 0.2591, 0.1743], ["Zr", 0.7473, 0.3236, 0.049], ["O", 0.2518, 0.7865, 0.7111], ["O", 0.4432, 0.9726, 0.834], ["O", 0.4905, 0.0262, 0.4824], ["O", 0.0255, 0.4774, 0.1109], ["O", 0.9777, 0.9533, 0.6687], ["O", 0.5666, 0.3826, 0.1056], ["O", 0.9062, 0.7, 0.0921]]}, "structure_after_r2scan": {"lattice_angstrom": [[10.379, -0.007, -0.024], [-0.007, 10.692, -0.143], [-0.024, -0.143, 10.048]], "sites_fractional": [["O", 0.627, 0.3335, 0.8671], ["Y", 0.3979, 0.7698, 0.8769], ["O", 0.7076, 0.9825, 0.7867], ["O", 0.3986, 0.6433, 0.0412], ["Zr", 0.7307, 0.753, 0.1301], ["O", 0.9562, 0.1498, 0.4871], ["O", 0.7613, 0.8448, 0.5812], ["O", 0.2941, 0.5593, 0.5556], ["Zr", 0.7133, 0.7574, 0.7497], ["O", 0.5536, 0.5982, 0.4386], ["Zr", 0.9559, 0.5977, 0.286], ["Zr", 0.2771, 0.0667, 0.9351], ["O", 0.8788, 0.1838, 0.7371], ["O", 0.6881, 0.1366, 0.9867], ["Zr", 0.8825, 0.2973, 0.3673], ["Zr", 0.8608, 0.0523, 0.9024], ["O", 0.3763, 0.8093, 0.4281], ["Y", 0.087, 0.5019, 0.6039], ["O", 0.5882, 0.8702, 0.2383], ["O", 0.3297, 0.1506, 0.3592], ["O", 0.1893, 0.0064, 0.7621], ["O", 0.9236, 0.4744, 0.7354], ["Y", 0.3052, 0.353, 0.7991], ["O", 0.7581, 0.222, 0.225], ["O", 0.1191, 0.7134, 0.951], ["Zr", 0.6309, 0.47, 0.3098], ["Zr", 0.0774, 0.1486, 0.67], ["O", 0.7337, 0.0264, 0.3965], ["O", 0.1473, 0.2116, 0.871], ["O", 0.2165, 0.1431, 0.1174], ["O", 0.1484, 0.4998, 0.845], ["Zr", 0.2319, 0.5644, 0.0735], ["Zr", 0.0938, 0.8548, 0.1207], ["O", 0.1605, 0.3096, 0.6262], ["Zr", 0.1206, 0.0859, 0.3332], ["O", 0.0473, 0.2509, 0.256], ["O", 0.5194, 0.7634, 0.6693], ["Zr", 0.9674, 0.568, 0.9103], ["O", 0.0747, 0.6625, 0.453], ["O", 0.2723, 0.8943, 0.0108], ["O", 0.8163, 0.4454, 0.2284], ["O", 0.2718, 0.3799, 0.0343], ["O", 0.993, 0.9776, 0.237], ["Zr", 0.5726, 0.535, 0.9687], ["O", 0.5046, 0.3328, 0.3578], ["O", 0.0257, 0.9561, 0.9567], ["O", 0.2999, 0.5159, 0.2604], ["O", 0.1386, 0.6891, 0.2152], ["Zr", 0.6935, 0.0449, 0.1984], ["O", 0.7927, 0.6975, 0.3251], ["Zr", 0.3358, 0.9496, 0.6228], ["Zr", 0.2597, 0.6572, 0.3882], ["O", 0.5051, 0.0892, 0.1795], ["O", 0.6279, 0.7296, 0.9375], ["O", 0.2253, 0.9287, 0.2619], ["O", 0.6421, 0.17, 0.6306], ["O", 0.7347, 0.3773, 0.4715], ["O", 0.9862, 0.449, 0.4157], ["Y", 0.6125, 0.7972, 0.441], ["Zr", 0.4065, 0.9719, 0.3008], ["O", 0.7825, 0.9313, 0.0631], ["O", 0.416, 0.2008, 0.9396], ["Zr", 0.7952, 0.0372, 0.5877], ["Zr", 0.0929, 0.2878, 0.061], ["Y", 0.7465, 0.3758, 0.6923], ["Zr", 0.4767, 0.2143, 0.5122], ["O", 0.3789, 0.1536, 0.675], ["Zr", 0.48, 0.5633, 0.6235], ["O", 0.9174, 0.2251, 0.9982], ["O", 0.4292, 0.5443, 0.8219], ["O", 0.1781, 0.0274, 0.5228], ["Zr", 0.5632, 0.1309, 0.8215], ["O", 0.7791, 0.5, 0.9655], ["Zr", 0.0772, 0.8408, 0.7953], ["O", 0.6131, 0.6079, 0.1613], ["O", 0.9085, 0.7276, 0.7987], ["O", 0.6718, 0.5749, 0.7096], ["O", 0.4801, 0.3737, 0.6316], ["Y", 0.3962, 0.2728, 0.178], ["Zr", 0.7493, 0.3213, 0.045], ["O", 0.2492, 0.7901, 0.7076], ["O", 0.4369, 0.9725, 0.8214], ["O", 0.4854, 0.0064, 0.4891], ["O", 0.0365, 0.4778, 0.0913], ["O", 0.9536, 0.97, 0.7075], ["O", 0.5701, 0.3882, 0.1139], ["O", 0.9161, 0.7046, 0.1]]}, "run_times": ["r²SCAN and HSE06 on the channel's crystal in our DFT code (8 atoms): 8 s on 16 vCPUs (Intel Xeon).", "melt, quench and vibrations of the glass with PET-MAD, 6 runs (87 atoms): 726 to 2,023 s each on 4 vCPUs (AMD EPYC, Intel Xeon).", "r²SCAN relaxation of the glass in our DFT code, 6 runs (87 atoms): 100 to 357 s each on 16 vCPUs (AMD EPYC, Intel Xeon).", "levels of the glass in our DFT code, once with HSE06 and twice with dielectric-dependent PBE0, 6 runs (87 atoms): 132 to 382 s each on 16 vCPUs (AMD EPYC).", "melt and quench of the insulator on the channel with PET-MAD, 10 runs (267 atoms): 751 to 1,616 s each on 16 vCPUs (AMD EPYC, Intel Xeon).", "r²SCAN relaxation of the stack in our DFT code, 10 runs (363 atoms): 174 to 287 s each on 16 vCPUs (AMD EPYC, Intel Xeon)."]}